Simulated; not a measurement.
{"formula": "Bi2MnTe4", "space_group": "R-3m", "property": "the optical frequencies, with the atoms that move in each", "method": {"name": "lattice dynamics at Γ, starting from the crystal as relaxed in MS2", "program": "VASP 6.6.1", "run_in": "MS2", "as_run": ["VASP calculated the vibrations at Γ from displacements in MS2, for the relaxed crystal, in its magnetic order and averaged over that order's domains."], "in_general": "The harmonic frequencies at the zone centre of the primitive cell are calculated in the ground state's own method and magnetic order, for a metal or an insulator. They leave out the longitudinal shift, anharmonicity and the rest of the zone, so they can't show that a crystal is stable. Against 15 or more crystals' measurements, r²SCAN's and HSE06's highest frequency was typically 2 or 3% off, more if soft. Our DFT code gives the force constants, or VASP the forces on displaced atoms, from which our own scripts take them. The scripts impose the crystal's symmetry and the acoustic sum rule, and find the modes."}, "notes": ["VASP calculated the vibrations at Γ from displacements in MS2, for the relaxed crystal, in its magnetic order and averaged over that order's domains."], "structure": {"cell": {"a": 4.286, "c": 41.219}, "sites": [["Bi", "6c", 0, 0, 0.4213], ["Mn", "3a", 0, 0, 0], ["Te", "6c", 0, 0, 0.1302], ["Te", "6c", 0, 0, 0.2968]], "relaxed_in": "MS2", "starting_structure": "a measured one from the Crystallography Open Database"}, "values": {"lowest_optical_vibration_at_Γ_in_cm⁻¹": 28, "highest_vibration_at_Γ_without_the_longitudinal_shift_in_cm⁻¹": 153}, "notes_on_the_results": {"notes": ["Optical vibrations at Γ in cm⁻¹, each with the element that has the largest share of its kinetic energy: 28 (×2, 66% Bi), 43 (52% Bi), 56 (×2, 55% Te), 76 (×2, 85% Te), 84 (80% Te), 97 (×2, 66% Te), 108 (×2, 81% Te), 115 (100% Te), 136 (41% Mn), 138 (×2, 71% Mn), 148 (52% Te), 153 (47% Mn). In a polar crystal these are the transverse frequencies.", "Each element's frequency in cm⁻¹, if one of its atoms moved in every primitive cell, all in step, with the other atoms held, as a root mean square over sites and directions: Bi 78, Mn 128 and Te 92. The root mean square of all the frequencies at Γ, with the three acoustic ones as zero, is 94 cm⁻¹."]}, "run_times": {"this_calculation": ["VASP, MS2 forces in one displaced cell for Γ phonons, 16 runs (14 atoms, 100 k-points, spin-polarised): 18 to 34 min each on 16 vCPUs, summing to 7.1 h."]}}